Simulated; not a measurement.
{"formula": "K3MnCrO8", "space_group": "R3m", "property": "surface energy and band edges", "of": {"face": "(1 0 -1 4)", "terminations": ["O, with K (out of KO) at 0.20 Å and O at 1.27 Å beneath it as cut", "K, with O (out of KO) at 0.47 Å and K at 1.37 Å beneath it as cut"]}, "method": {"name": "r²SCAN on a slab", "program": "dft"}, "notes": ["The cut isn't flat, but goes round some atoms.", "The cut breaks 32.3 K–O (2.68 to 3.33 Å) bonds per nm², for the two new faces together.", "The slab's two sides differ, so its energy and stress are their means, and any pair of numbers is in the order of the terminations.", "The slab is bare and stoichiometric. A learned potential (PET-OMat) chose its cut."], "caution": "Some of these results are doubtful; see the notes after them.", "values": {"mean_surface_energy_J_per_m2": null, "ionisation_energy_eV": null, "electron_affinity_eV": null}, "structure": {"cell": {"a": 5.755, "c": 21.16}, "sites": [["K", "3a", 0, 0, 0], ["K", "3a", 0, 0, 0.1935], ["K", "3a", 0, 0, 0.4054], ["Mn", "3a", 0, 0, 0.6066], ["Cr", "3a", 0, 0, 0.7921], ["O", "3a", 0, 0, 0.5316], ["O", "3a", 0, 0, 0.8696], ["O", "9b", 0.1547, 0.8453, 0.7653], ["O", "9b", 0.1821, 0.8179, 0.2984]], "relaxed_in": "r²SCAN", "starting_structure": "a calculated one from the Materials Project", "slab": {"atoms": 65, "thickness_A": 18.1, "surface_cell": {"a": 5.75, "b": 9.69, "gamma": 90.0}}}, "ground_state": {"method": "r²SCAN", "program": "dft", "energy_above_hull_meV_per_atom": 8, "magnetic_order": "none"}, "notes_on_the_results": {"notes": ["As cut, the slab seems to have an electric field inside, from a polar cut or from charge that passes between its sides, and it wasn't relaxed. Another termination of this face needn't have one. Such a field tilts a slab's levels, and makes its energy depend on its thickness. So its figures are unreliable, and none is given as a value.", "The remaining notes are on the crystal's structure and ground state.", "At its size, the gap in r²SCAN is typically 20 to 40% too narrow, by our tests, and can be under half the real one."], "on_the_method": {"known_error": "None applies, since it gives no value."}}, "run_times": {"this_property": ["The learned potential PET-OMat, first guess at the structure, which DFT may not use (13 atoms): 10 s on 4 vCPUs (AMD EPYC).", "The learned potential PET-OMat, screening and relaxations of candidate slabs, 6 runs (at most 128 atoms): from 2.4 min (1 face) to 5.9 min (12 faces) on 16 vCPUs (Intel Xeon), summing to 23 min.", "r²SCAN single point, 9 runs: from 11 s (13 atoms, 4×4×4 k-mesh) to 48 s (39 atoms, 16 k-points, cell with vacuum) on 4 vCPUs (Intel Xeon), summing to 4.1 min.", "r²SCAN single point, 23 runs: from 15 s (52 atoms, 6 k-points, cell with vacuum) to 10 min (130 atoms, 35 k-points, cell with vacuum) on 16 vCPUs, summing to 45 min.", "r²SCAN relaxation in a fixed cell, 2 runs (cell with vacuum): 47 s (52 atoms, 6 k-points, 7 steps) and 52 s (78 atoms, 9 k-points, 6 steps) on 16 vCPUs (Intel Xeon).", "r²SCAN single point with band energies (78 atoms, 12 k-points, bands at 17 k-points, cell with vacuum): 98 s on 16 vCPUs (Intel Xeon).", "r²SCAN single point with band energies, 2 runs (13 atoms, bands at 1 k-point): 9 s (49 k-points) and 13 s (108 k-points) on 4 vCPUs (Intel Xeon).", "HSE06 single point with band energies (13 atoms, 108 k-points, bands at 2 k-points): 49 s on 16 vCPUs (Intel Xeon).", "HSE06 single point (52 atoms, 6 k-points, cell with vacuum): 97 s on 16 vCPUs (Intel Xeon).", "Together these used 20 vCPU-hours.", "These runs were for 10 cuts of its faces together."]}}